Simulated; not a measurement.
{"step": "Al(CH3CH(CH2)CH3)3* + Ni(tmeda)Cl2* → Al(CH3CH(CH2)CH3)3Cl* + Ni(tmeda)Cl*", "abbreviations": {"CH3CH(CH2)CH3": "isobutyl, C4H9", "tmeda": "tetramethylethylenediamine, C6H16N2"}, "face": "Ni₂Al₃(10-11)", "about": "Part of a network of reactions for the thermal atomic layer deposition of Ni2Al3 on itself. The slab was cut from the crystal at rev-vdW-DF2's lattice (a = 4.023, c = 4.895 Å), and is 8.5 Å thick, with its lowest 56% of atoms held and Al outermost. In rev-vdW-DF2 it had the lowest surface energy of 27 endings of 9 low-index faces that aren't polar, each in its smallest cell, at chemical potentials midway between those of the film's equilibria with its two neighbouring solids. In rev-vdW-DF2's tests of this slab with Cl, CO and an adatom, a finer k-mesh than the energies' moved an energy of adsorption by up to 0.01 eV (0.9%), a wider cell (where the site was the same) by 0.01 eV (0.9%), and more held layers by 0.04 eV (2.9%), where the percentages are of those energies' mean size.", "method": "Plane-wave PAW DFT in our DFT code. rev-vdW-DF2 made the structures and vibrations, from starts that learned potentials proposed, and r²SCAN+rVV10, optB88-vdW and RPBE are single points on those structures. optB88-vdW is close kin to rev-vdW-DF2, so their agreement shows little, and RPBE has no dispersion, so it binds large fragments too weakly. A star marks what is adsorbed. Each fragment is alone in its cell on a clean face, where a film that grows is crowded and rough. Energies are electronic, with no zero-point energy unless they say so. The slab is Al96Ni48, with its lowest 80 atoms held, in a cell of 1.93 nm² by 30 Å, with a dipole correction. Its k-mesh is 2×2 shifted for structures and 3×3 for energies, which are extrapolated from a Gaussian smearing of 0.2 eV. Each energy had a search for lower electronic states. rev-vdW-DF2's also tested for a magnet, and the other methods have spin only where it found one. Wavenumbers are with the slab held still, so by the reduced mass the stretch of a bond to one of its atoms is too low, by up to about half where that atom is much the lighter. Reactants and products are each at their lowest found, and apart, from runs that aren't among those timed here. For a metal complex that any cycle doses, a whole silane, H2, O2, O3 and N2O, that is only among the forms in which it lands from the gas. Atoms count as bonded within 1.22 times the sum of their covalent radii plus 0.1 Å, and hollows of different stacking aren't told apart.", "search": "The learned potential PET-MAD began 36 scans and 80 guesses with the bonds half made, and refined the lowest. Another learned potential climbed from 32 copies of the lowest tops. A second search began from a low pose of Al(CH3CH(CH2)CH3)3* that DFT had relaxed. DFT tried 3 of the lowest paths, and a lower one may exist. Moves between sites and conformers are taken to be faster than the step. One calculator jumped between all these structures, which is the likely cause of any warning on its trajectory's energy.", "known_errors": ["Against 15 barriers of small molecules on Ru, Rh, Ir and NiAl, derived from measurements (three are those of functionals that match molecular beams, one of them RPBE), the mean absolute error was 0.41 eV (46% of the mean size) in rev-vdW-DF2, 0.50 (55%) in r²SCAN+rVV10, 0.35 (39%) in optB88-vdW and 0.16 (18%) in RPBE. On average rev-vdW-DF2 put the 7 from the gas 0.56 eV (77%) too low, the 5 splittings on the surface 0.29 eV (31%) too low and the 3 recombinations 0.28 eV (22%) too high. In rev-vdW-DF2, 29 differences between them of over 0.2 eV (0.87 on average) were 58% off, and 86% had the right sign. So rev-vdW-DF2 missed our pass mark (0.2 eV and 25%, with differences under 50% off and 85% right in sign). RPBE met it. Trends between faces are barely tested. No measured case had a halogen, a precursor or a large ligand, or was on Mo or a silicide.", "In all 26 whole reactions that were checked against tabulated enthalpies (of metal halides, carbonyls and RuO₄), all four methods put the way from the gaseous precursor to the film too far uphill, by a mean 1.6 to 1.9 eV a molecule (47% to 57% of the mean size). Their spread doesn't show this error, and how it's shared among the steps is unknown.", "A random 162 steps were searched again on PET-MAD alone, about three times as hard and from another seed. In rev-vdW-DF2 its top was over 0.1 eV lower (about 14% of a typical barrier) in 24, and that much higher in 11. Only 10 of the lower ones were converged saddles that lead to the products, and those were at most 0.5 eV lower.", "As a test of the program alone, VASP made r²SCAN+rVV10 single points on the same structures for 1099 steps of smaller fragments without spin. Its barriers differed from our DFT code's by a mean 0.004 eV (0.6% of their mean size), and by at most 0.03."], "outcome": "On the lowest proposed path DFT couldn't converge this step's saddle, so the barrier is only an estimate, which may be too high or too low. The top is no stationary point: DFT relaxed it with its reacting coordinates held where PET-MAD's path was highest, and with springs on any other bond within the adsorbate that was about to part. ", "reaction_energy_eV": {"rev-vdW-DF2": -0.42, "r²SCAN+rVV10": -0.4, "optB88-vdW": -0.5, "RPBE": -0.9, "range": "0.50 eV, 90% of their mean size (0.10 eV without RPBE)", "signs": "agree"}, "in_rev-vdW-DF2": {"apart": {"Al(CH3CH(CH2)CH3)3*": "Al to 3 Al; C to 1 Al", "Ni(tmeda)Cl2*": "Ni to 4 Al; N to 1 Al; Cl to 1 Al (×2)", "Al(CH3CH(CH2)CH3)3Cl*": "Cl to 1 Al", "Ni(tmeda)Cl*": "Ni to 4 Al; N to 1 Al; Cl to 1 Al"}, "at_the_top": {"bonds_to_the_slab_Å": {"Al1–Al(s)": [2.86, 2.95, 2.99], "C28–Al(s)": [2.17], "Ni41–Al(s)": [2.37, 2.41, 2.48, 2.52], "Cl66–Al(s)": [2.34], "Cl67–Al(s)": [2.27]}, "own_bonds_Å": {"Al1–C2": 2.04, "C2–C5": 1.54, "C5–C7": 1.53, "C5–C11": 1.53, "Al1–C15": 2.01, "C15–C18": 1.54, "C18–C20": 1.53, "C18–C24": 1.53, "Al1–C28": 2.42, "C28–C31": 1.54, "C31–C33": 1.53, "C31–C37": 1.53, "C42–N46": 1.46, "N46–C47": 1.46, "N46–C51": 1.46, "C51–C54": 1.53, "Ni41–N57": 2.16, "C54–N57": 1.49, "N57–C58": 1.49, "N57–C62": 1.48, "Ni41–Cl66": 2.48, "Ni41–Cl67": 2.54}, "bader_charge_e": -3.33, "bader_charges_e": {"Al1": 1.64, "C2": -0.63, "C5": 0.08, "C7": 0.02, "C11": 0.03, "C15": -0.64, "C18": 0.07, "C20": 0.01, "C24": 0.02, "C28": -0.81, "C31": 0.08, "C33": 0.01, "C37": 0.02, "Ni41": -1.11, "C42": 0.33, "N46": -0.94, "C47": 0.34, "C51": 0.33, "C54": 0.3, "N57": -0.92, "C58": 0.28, "C62": 0.28, "Cl66": -0.76, "Cl67": -0.77}, "work_function_eV": {"clean": 3.88, "with_it": 3.55}, "largest_move_of_a_slab_atom_Å": 0.4, "wavenumbers_cm-1": "44i 32 41 43 45 50 54 56 57 63 65 69 78 83 86 93 95 96 105 110 117 126 136 141 144 152 154 170 171 172 187 196 222 230 238 240 242 243 244 248 255 260 270 273 281 289 292 311 321 337 342 351 357 371 376 385 394 413 424 431 440 466 488 530 566 567 577 617 633 756 792 797 807 812 882 892 900 905 920 932 933 935 939 943 944 975 985 999 1008 1009 1024 1033 1042 1046 1049 1069 1082 1090 1125 1127 1131 1135 1146 1149 1154 1156 1158 1176 1181 1189 1191 1225 1247 1276 1277 1278 1291 1293 1294 1298 1318 1333 1336 1337 1345 1345 1355 1358 1358 1362 1377 1385 1388 1392 1395 1406 1417 1420 1421 1424 1425 1427 1427 1429 1430 1431 1435 1438 1441 1442 1443 1444 1446 1448 1448 1450 1453 1453 2716 2748 2749 2800 2817 2818 2873 2878 2881 2881 2888 2890 2899 2900 2907 2913 2916 2918 2923 2924 2931 2934 2946 2954 2960 2961 2970 2973 2973 2974 2977 2978 2981 2982 2986 2990 3002 3007 3016 3019 3022 3032 3089", "structure_Å": "Al1 0.00 0.00 2.40; C2 0.64 1.76 3.21; H3 0.10 1.78 4.18; H4 0.19 2.57 2.61; C5 2.10 2.12 3.52; H6 2.74 1.87 2.65; C7 2.24 3.63 3.76; H8 3.28 3.92 3.99; H9 1.92 4.20 2.87; H10 1.60 3.94 4.61; C11 2.63 1.35 4.73; H12 2.53 0.27 4.61; H13 2.07 1.65 5.64; H14 3.70 1.58 4.91; C15 -0.13 -1.44 3.81; H16 0.83 -1.47 4.36; H17 -0.85 -0.99 4.52; C18 -0.56 -2.86 3.42; H19 -1.14 -2.82 2.47; C20 0.65 -3.75 3.18; H21 1.36 -3.29 2.47; H22 1.22 -3.91 4.11; H23 0.36 -4.74 2.79; C24 -1.50 -3.50 4.45; H25 -2.40 -2.89 4.60; H26 -1.00 -3.60 5.43; H27 -1.82 -4.51 4.13; C28 -2.39 0.37 2.39; H29 -2.29 -0.69 2.72; H30 -3.41 0.30 1.92; C31 -2.57 1.28 3.62; H32 -1.65 1.25 4.22; C33 -2.83 2.74 3.25; H34 -2.04 3.14 2.58; H35 -2.85 3.39 4.15; H36 -3.80 2.85 2.74; C37 -3.70 0.77 4.53; H38 -4.67 0.85 4.03; H39 -3.54 -0.29 4.81; H40 -3.74 1.36 5.47; Ni41 5.88 -2.03 1.60; C42 7.86 -5.91 4.01; H43 7.58 -6.53 4.87; H44 7.04 -5.95 3.28; H45 8.77 -6.37 3.54; N46 8.08 -4.54 4.43; C47 9.09 -4.48 5.48; H48 8.77 -5.09 6.34; H49 9.22 -3.44 5.83; H50 10.08 -4.85 5.13; C51 8.42 -3.70 3.29; H52 9.45 -3.92 2.93; H53 7.74 -3.99 2.46; C54 8.31 -2.19 3.48; H55 8.79 -1.88 4.43; H56 8.87 -1.71 2.67; N57 6.93 -1.62 3.45; C58 6.15 -2.10 4.62; H59 6.66 -1.79 5.55; H60 5.15 -1.65 4.58; H61 6.07 -3.19 4.60; C62 7.06 -0.15 3.58; H63 6.06 0.31 3.53; H64 7.68 0.25 2.76; H65 7.54 0.11 4.54; Cl66 4.77 -4.10 2.39; Cl67 3.82 -0.76 2.39; Al(s) 0.74 1.25 -0.06; Al(s) -1.99 0.73 0.29; Al(s) 1.17 -1.39 0.08; Al(s) 4.69 -3.62 0.11; Al(s) 6.80 -0.46 0.03; Al(s) 4.13 -0.94 0.15; Al(s) 7.31 -3.05 0.02"}}, "run_times": ["a search for a fragment's poses with the learned potential PET-MAD (184 atoms): 4,684 s on 16 vCPUs (Intel Xeon).", "a search for a step's saddles with the learned potential PET-MAD, 2 runs (211 atoms): 4,280 to 11,476 s each on 16 vCPUs (AMD EPYC, Intel Xeon).", "rev-vdW-DF2 search for a saddle and its ends in our DFT code, with the learned potential PET-MAD choosing the steps, 3 runs (211 atoms): 2,284 to 19,869 s each on 16 vCPUs (AMD EPYC, Intel Xeon).", "rev-vdW-DF2 relaxation of a slab in our DFT code (144 atoms): 128 s on 16 vCPUs (Intel Xeon).", "a run of our DFT code that needed more memory (144 atoms): 572 s on 16 vCPUs (Intel Xeon).", "rev-vdW-DF2 single point on a slab in our DFT code, with a search for lower electronic states, 2 runs (144 to 211 atoms): 318 to 515 s each on 32 vCPUs (AMD EPYC).", "r²SCAN+rVV10 single point on a slab in our DFT code, with a search for lower electronic states (144 atoms): 364 s on 16 vCPUs (Intel Xeon).", "optB88-vdW single point on a slab in our DFT code, with a search for lower electronic states (144 atoms): 301 s on 16 vCPUs (Intel Xeon).", "RPBE single point on a slab in our DFT code, with a search for lower electronic states (144 atoms): 268 s on 16 vCPUs (Intel Xeon).", "rev-vdW-DF2 single point on a slab in our DFT code, with a search for lower electronic states (144 atoms): 91 s on 16 vCPUs (Intel Xeon).", "searches for saddles and their ends with a learned potential, and not DFT (211 atoms): 33 s on one shared H100.", "rev-vdW-DF2 relaxation of a held top in our DFT code, with the learned potential PET-MAD choosing the steps, 2 runs (211 atoms): 152 to 250 s each on 16 vCPUs (AMD EPYC, Intel Xeon).", "r²SCAN+rVV10 single point on a slab in our DFT code, with a search for lower electronic states (211 atoms): 348 s on 32 vCPUs (Intel Xeon).", "optB88-vdW single point on a slab in our DFT code, with a search for lower electronic states (211 atoms): 79 s on 32 vCPUs (AMD EPYC).", "RPBE single point on a slab in our DFT code, with a search for lower electronic states (211 atoms): 90 s on 32 vCPUs (Intel Xeon).", "rev-vdW-DF2 force constants of an adsorbate by finite differences in our DFT code, 12 runs (211 atoms): 1,854 to 6,977 s each on 16 vCPUs (Intel Xeon)."]}